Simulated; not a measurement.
{"formula": "C8H6CdClN3O3S", "space_group": "P2_1", "property": "Raman spectrum", "method": {"name": "harmonic modes at Γ, from force constants by displacements in r²SCAN+rVV10, and Born charges and Raman tensors by perturbation theory in r²SCAN, with Placzek's formula for a powder's areas at 532 nm and 300 K, off resonance", "program": "The DFT code, with our own scripts for the modes, their symmetries and their areas", "known_error": "In our tests on 40 insulators, half of 110 measured Raman lines were met within 1.4%, and nine in ten within 7%; the line of largest area was the one that is measured strongest in 8 of 10 crystals (whose spectra we took from memory), and no efficiency was set against a measured one."}, "notes": ["Strongest means of largest area. Widths aren't calculated, and a narrow line may stand taller.", "Only a few kinds of bond are examined in naming a mode's motion, so it may also stretch others.", "Polar modes are given at their transverse frequencies, with only the Raman area that is scattered within about 15 cm⁻¹ of those. Their longitudinal and oblique waves scatter at other frequencies, and are left out of the lines, the total and the shares.", "Stability away from Γ wasn't calculated.", "The remaining notes are on the crystal's structure and ground state.", "The gap in r²SCAN+rVV10 is typically 20 to 30% too narrow, by our tests."], "caution": "Some of these results are doubtful; see the notes after them.", "values": {"lines_allowed_by_symmetry": 135, "strongest_line_cm-1": 1398, "strongest_line_percent_of_area": 9, "strongest_line_efficiency_1e-9_per_cm_per_sr": 86, "total_efficiency_1e-9_per_cm_per_sr": 940, "lines": [{"frequency_cm-1": 56, "symmetry": "A", "area_percent_of_strongest": 20, "kinetic_energy_and_motion": "Cd 57%"}, {"frequency_cm-1": 59, "symmetry": "B", "area_percent_of_strongest": 79, "kinetic_energy_and_motion": "C 36%, O 34%; turns C₈H₆O₃N₃S groups"}, {"frequency_cm-1": 65, "symmetry": "A", "area_percent_of_strongest": 2, "kinetic_energy_and_motion": "Cd 47%, C 26%"}, {"frequency_cm-1": 71, "symmetry": "A", "area_percent_of_strongest": 9, "kinetic_energy_and_motion": "C 41%, N 24%"}, {"frequency_cm-1": 78, "symmetry": "B", "area_percent_of_strongest": 55, "kinetic_energy_and_motion": "C 57%, O 16%"}, {"frequency_cm-1": 82, "symmetry": "A", "area_percent_of_strongest": 19, "kinetic_energy_and_motion": "C 38%, O 23%; shifts C₈H₆O₃N₃S groups"}, {"frequency_cm-1": 95, "symmetry": "B", "area_percent_of_strongest": 10, "kinetic_energy_and_motion": "C 40%, Cd 29%"}, {"frequency_cm-1": 96, "symmetry": "A", "area_percent_of_strongest": 31, "kinetic_energy_and_motion": "Cl 35%, O 26%, C 21%"}, {"frequency_cm-1": 98, "symmetry": "B", "area_percent_of_strongest": 2, "kinetic_energy_and_motion": "Cl 29%, Cd 28%"}, {"frequency_cm-1": 101, "symmetry": "A", "area_percent_of_strongest": 3, "kinetic_energy_and_motion": "Cl 50%, O 20%, C 18%"}, {"frequency_cm-1": 103, "symmetry": "A", "area_percent_of_strongest": 14, "kinetic_energy_and_motion": "Cd 37%, O 19%, C 18%"}, {"frequency_cm-1": 108, "symmetry": "B", "area_percent_of_strongest": 16, "kinetic_energy_and_motion": "Cl 58%, Cd 18%"}, {"frequency_cm-1": 114, "symmetry": "B", "area_percent_of_strongest": 35, "kinetic_energy_and_motion": "C 44%, O 20%"}, {"frequency_cm-1": 116, "symmetry": "A", "area_percent_of_strongest": 38, "kinetic_energy_and_motion": "C 51%"}, {"frequency_cm-1": 128, "symmetry": "B", "area_percent_of_strongest": 16, "kinetic_energy_and_motion": "C 36%, O 21%, N 15%; bends C₈H₆O₃N₃S groups"}, {"frequency_cm-1": 132, "symmetry": "A", "area_percent_of_strongest": 21, "kinetic_energy_and_motion": "C 40%, O 21%, N 16%"}, {"frequency_cm-1": 135, "symmetry": "B", "area_percent_of_strongest": 56, "kinetic_energy_and_motion": "C 40%, N 19%; bends C₈H₆O₃N₃S groups"}, {"frequency_cm-1": 136, "symmetry": "A", "area_percent_of_strongest": 13, "kinetic_energy_and_motion": "C 46%, N 17%; bends C₈H₆O₃N₃S groups"}, {"frequency_cm-1": 139, "symmetry": "B", "area_percent_of_strongest": 7, "kinetic_energy_and_motion": "O 39%, Cd 37%"}, {"frequency_cm-1": 145, "symmetry": "B", "area_percent_of_strongest": 4, "kinetic_energy_and_motion": "O 39%, N 24%, C 20%; bends C₈H₆O₃N₃S groups"}, {"frequency_cm-1": 149, "symmetry": "A", "area_percent_of_strongest": 4, "kinetic_energy_and_motion": "O 41%, C 21%, N 15%"}, {"frequency_cm-1": 159, "symmetry": "B", "area_percent_of_strongest": 7, "kinetic_energy_and_motion": "N 42%, C 26%, O 15%; bends C₈H₆O₃N₃S groups"}, {"frequency_cm-1": 159, "symmetry": "A", "area_percent_of_strongest": 8, "kinetic_energy_and_motion": "C 28%, N 26%, Cd 18%"}, {"frequency_cm-1": 168, "symmetry": "B", "area_percent_of_strongest": 3, "kinetic_energy_and_motion": "O 32%, Cd 25%, C 17%"}, {"frequency_cm-1": 179, "symmetry": "A", "area_percent_of_strongest": 2, "kinetic_energy_and_motion": "N 27%, C 19%, O 17%"}, {"frequency_cm-1": 185, "symmetry": "A", "area_percent_of_strongest": 9, "kinetic_energy_and_motion": "O 26%, C 25%, N 25%; bends C₈H₆O₃N₃S groups"}, {"frequency_cm-1": 190, "symmetry": "B", "area_percent_of_strongest": 11, "kinetic_energy_and_motion": "C 26%, Cl 22%, O 18%"}, {"frequency_cm-1": 193, "symmetry": "A", "area_percent_of_strongest": 24, "kinetic_energy_and_motion": "Cl 55%, O 24%"}, {"frequency_cm-1": 203, "symmetry": "B", "area_percent_of_strongest": 4, "kinetic_energy_and_motion": "O 40%, C 27%, N 17%; bends C₈H₆O₃N₃S groups"}, {"frequency_cm-1": 206, "symmetry": "A", "area_percent_of_strongest": 7, "kinetic_energy_and_motion": "O 33%, C 25%, Cl 18%; bends C₈H₆O₃N₃S groups"}, {"frequency_cm-1": 228, "symmetry": "B", "area_percent_of_strongest": 3, "kinetic_energy_and_motion": "Cl 54%, Cd 23%"}, {"frequency_cm-1": 239, "symmetry": "B", "area_percent_of_strongest": 2, "kinetic_energy_and_motion": "Cl 59%, N 16%"}, {"frequency_cm-1": 247, "symmetry": "A", "area_percent_of_strongest": "<1", "kinetic_energy_and_motion": "Cl 63%"}, {"frequency_cm-1": 268, "symmetry": "A", "area_percent_of_strongest": 3, "kinetic_energy_and_motion": "O 30%, N 25%, C 25%; bends C₈H₆O₃N₃S groups"}, {"frequency_cm-1": 280, "symmetry": "B", "area_percent_of_strongest": "<1", "kinetic_energy_and_motion": "O 30%, C 26%, N 24%; bends C₈H₆O₃N₃S groups"}, {"frequency_cm-1": 294, "symmetry": "A", "area_percent_of_strongest": 1, "kinetic_energy_and_motion": "O 35%, C 33%, N 19%; bends C₈H₆O₃N₃S groups"}, {"frequency_cm-1": 295, "symmetry": "B", "area_percent_of_strongest": "<1", "kinetic_energy_and_motion": "O 37%, C 34%, N 16%; bends C₈H₆O₃N₃S groups"}, {"frequency_cm-1": 366, "symmetry": "A", "area_percent_of_strongest": 11, "kinetic_energy_and_motion": "O 49%, C 31%; bends C₈H₆O₃N₃S groups"}, {"frequency_cm-1": 369, "symmetry": "B", "area_percent_of_strongest": "<1", "kinetic_energy_and_motion": "O 48%, C 32%; bends C₈H₆O₃N₃S groups"}, {"frequency_cm-1": 416, "symmetry": "B", "area_percent_of_strongest": "<1", "kinetic_energy_and_motion": "C 70%, H 26%; bends C₈H₆O₃N₃S groups"}, {"frequency_cm-1": 416, "symmetry": "A", "area_percent_of_strongest": 3, "kinetic_energy_and_motion": "C 69%, H 25%; bends C₈H₆O₃N₃S groups"}, {"frequency_cm-1": 424, "symmetry": "A", "area_percent_of_strongest": 2, "kinetic_energy_and_motion": "C 58%, O 25%; bends C₈H₆O₃N₃S groups"}, {"frequency_cm-1": 424, "symmetry": "B", "area_percent_of_strongest": "<1", "kinetic_energy_and_motion": "C 56%, O 27%; bends C₈H₆O₃N₃S groups"}, {"frequency_cm-1": 441, "symmetry": "B", "area_percent_of_strongest": "<1", "kinetic_energy_and_motion": "C 60%, N 15%; bends C₈H₆O₃N₃S groups"}, {"frequency_cm-1": 442, "symmetry": "A", "area_percent_of_strongest": "<1", "kinetic_energy_and_motion": "C 60%; bends C₈H₆O₃N₃S groups"}, {"frequency_cm-1": 459, "symmetry": "B", "area_percent_of_strongest": "<1", "kinetic_energy_and_motion": "C 60%, N 16%, O 15%; bends C₈H₆O₃N₃S groups"}, {"frequency_cm-1": 461, "symmetry": "A", "area_percent_of_strongest": 2, "kinetic_energy_and_motion": "C 60%, N 16%, O 15%; bends C₈H₆O₃N₃S groups"}, {"frequency_cm-1": 525, "symmetry": "A", "area_percent_of_strongest": 2, "kinetic_energy_and_motion": "O 45%, C 31%; bends C₈H₆O₃N₃S groups"}, {"frequency_cm-1": 527, "symmetry": "B", "area_percent_of_strongest": "<1", "kinetic_energy_and_motion": "O 49%, C 28%; bends C₈H₆O₃N₃S groups"}, {"frequency_cm-1": 550, "symmetry": "B", "area_percent_of_strongest": "<1", "kinetic_energy_and_motion": "O 51%, C 23%, S 16%; bends C₈H₆O₃N₃S groups"}, {"frequency_cm-1": 551, "symmetry": "A", "area_percent_of_strongest": 2, "kinetic_energy_and_motion": "O 54%, C 22%, S 16%; bends C₈H₆O₃N₃S groups"}, {"frequency_cm-1": 577, "symmetry": "A", "area_percent_of_strongest": "<1", "kinetic_energy_and_motion": "O 37%, C 30%, H 18%; bends C₈H₆O₃N₃S groups"}, {"frequency_cm-1": 583, "symmetry": "B", "area_percent_of_strongest": 2, "kinetic_energy_and_motion": "O 35%, C 34%, H 18%; bends C₈H₆O₃N₃S groups"}, {"frequency_cm-1": 624, "symmetry": "A", "area_percent_of_strongest": 6, "kinetic_energy_and_motion": "C 37%, S 28%, O 22%; bends C₈H₆O₃N₃S groups"}, {"frequency_cm-1": 625, "symmetry": "B", "area_percent_of_strongest": "<1", "kinetic_energy_and_motion": "S 43%, O 32%, C 20%; bends C₈H₆O₃N₃S groups"}, {"frequency_cm-1": 636, "symmetry": "B", "area_percent_of_strongest": "<1", "kinetic_energy_and_motion": "C 81%; bends C₈H₆O₃N₃S groups"}, {"frequency_cm-1": 640, "symmetry": "A", "area_percent_of_strongest": 6, "kinetic_energy_and_motion": "C 63%; bends C₈H₆O₃N₃S groups"}, {"frequency_cm-1": 683, "symmetry": "B", "area_percent_of_strongest": "<1", "kinetic_energy_and_motion": "N 45%, C 37%, H 18%; bends C₈H₆O₃N₃S groups"}, {"frequency_cm-1": 686, "symmetry": "A", "area_percent_of_strongest": 2, "kinetic_energy_and_motion": "N 73%, C 20%; bends C₈H₆O₃N₃S groups"}, {"frequency_cm-1": 687, "symmetry": "B", "area_percent_of_strongest": "<1", "kinetic_energy_and_motion": "N 73%, C 20%; bends C₈H₆O₃N₃S groups"}, {"frequency_cm-1": 688, "symmetry": "A", "area_percent_of_strongest": 3, "kinetic_energy_and_motion": "N 43%, C 37%, H 17%; bends C₈H₆O₃N₃S groups"}, {"frequency_cm-1": 743, "symmetry": "B", "area_percent_of_strongest": "<1", "kinetic_energy_and_motion": "C 81%, H 17%; bends C₈H₆O₃N₃S groups"}, {"frequency_cm-1": 745, "symmetry": "A", "area_percent_of_strongest": 1, "kinetic_energy_and_motion": "C 81%, H 16%; bends C₈H₆O₃N₃S groups"}, {"frequency_cm-1": 763, "symmetry": "A", "area_percent_of_strongest": 18, "kinetic_energy_and_motion": "C 76%"}, {"frequency_cm-1": 765, "symmetry": "B", "area_percent_of_strongest": "<1", "kinetic_energy_and_motion": "C 75%"}, {"frequency_cm-1": 850, "symmetry": "B", "area_percent_of_strongest": "<1", "kinetic_energy_and_motion": "H 66%, C 33%; bends C₈H₆O₃N₃S groups"}, {"frequency_cm-1": 850, "symmetry": "A", "area_percent_of_strongest": 2, "kinetic_energy_and_motion": "H 65%, C 34%; bends C₈H₆O₃N₃S groups"}, {"frequency_cm-1": 854, "symmetry": "A", "area_percent_of_strongest": 3, "kinetic_energy_and_motion": "H 75%, C 25%; bends C₈H₆O₃N₃S groups"}, {"frequency_cm-1": 858, "symmetry": "B", "area_percent_of_strongest": "<1", "kinetic_energy_and_motion": "H 73%, C 26%; bends C₈H₆O₃N₃S groups"}, {"frequency_cm-1": 890, "symmetry": "A", "area_percent_of_strongest": 3, "kinetic_energy_and_motion": "H 75%, C 24%; bends C₈H₆O₃N₃S groups"}, {"frequency_cm-1": 891, "symmetry": "B", "area_percent_of_strongest": "<1", "kinetic_energy_and_motion": "H 75%, C 23%; bends C₈H₆O₃N₃S groups"}, {"frequency_cm-1": 918, "symmetry": "B", "area_percent_of_strongest": "<1", "kinetic_energy_and_motion": "H 75%, C 21%; bends C₈H₆O₃N₃S groups"}, {"frequency_cm-1": 920, "symmetry": "A", "area_percent_of_strongest": "<1", "kinetic_energy_and_motion": "H 75%, C 21%; bends C₈H₆O₃N₃S groups"}, {"frequency_cm-1": 978, "symmetry": "B", "area_percent_of_strongest": "<1", "kinetic_energy_and_motion": "H 73%, C 26%; bends C₈H₆O₃N₃S groups"}, {"frequency_cm-1": 978, "symmetry": "A", "area_percent_of_strongest": 1, "kinetic_energy_and_motion": "H 73%, C 26%; bends C₈H₆O₃N₃S groups"}, {"frequency_cm-1": 983, "symmetry": "A", "area_percent_of_strongest": 3, "kinetic_energy_and_motion": "H 66%, C 31%; bends C₈H₆O₃N₃S groups"}, {"frequency_cm-1": 984, "symmetry": "B", "area_percent_of_strongest": "<1", "kinetic_energy_and_motion": "H 66%, C 32%; bends C₈H₆O₃N₃S groups"}, {"frequency_cm-1": 1000, "symmetry": "A", "area_percent_of_strongest": 46, "kinetic_energy_and_motion": "C 55%, N 23%, H 16%; bends C₈H₆O₃N₃S groups"}, {"frequency_cm-1": 1000, "symmetry": "B", "area_percent_of_strongest": "<1", "kinetic_energy_and_motion": "C 55%, N 24%; bends C₈H₆O₃N₃S groups"}, {"frequency_cm-1": 1017, "symmetry": "B", "area_percent_of_strongest": "<1", "kinetic_energy_and_motion": "N 71%, C 25%; bends C₈H₆O₃N₃S groups"}, {"frequency_cm-1": 1017, "symmetry": "A", "area_percent_of_strongest": "<1", "kinetic_energy_and_motion": "N 71%, C 25%; bends C₈H₆O₃N₃S groups"}, {"frequency_cm-1": 1029, "symmetry": "A", "area_percent_of_strongest": 4, "kinetic_energy_and_motion": "O 41%, C 36%"}, {"frequency_cm-1": 1029, "symmetry": "B", "area_percent_of_strongest": "<1", "kinetic_energy_and_motion": "O 45%, C 34%"}, {"frequency_cm-1": 1051, "symmetry": "B", "area_percent_of_strongest": "<1", "kinetic_energy_and_motion": "C 39%, H 27%, O 26%"}, {"frequency_cm-1": 1053, "symmetry": "A", "area_percent_of_strongest": 17, "kinetic_energy_and_motion": "C 39%, O 28%, H 28%"}, {"frequency_cm-1": 1075, "symmetry": "B", "area_percent_of_strongest": "<1", "kinetic_energy_and_motion": "N 67%, H 21%; stretches N–N"}, {"frequency_cm-1": 1075, "symmetry": "A", "area_percent_of_strongest": 2, "kinetic_energy_and_motion": "N 68%, H 18%; stretches N–N"}, {"frequency_cm-1": 1120, "symmetry": "A", "area_percent_of_strongest": 10, "kinetic_energy_and_motion": "C 48%, H 45%"}, {"frequency_cm-1": 1121, "symmetry": "B", "area_percent_of_strongest": "<1", "kinetic_energy_and_motion": "H 71%, C 26%; bends C₈H₆O₃N₃S groups"}, {"frequency_cm-1": 1121, "symmetry": "A", "area_percent_of_strongest": 9, "kinetic_energy_and_motion": "H 53%, C 41%"}, {"frequency_cm-1": 1126, "symmetry": "B", "area_percent_of_strongest": "<1", "kinetic_energy_and_motion": "C 64%, H 25%"}, {"frequency_cm-1": 1132, "symmetry": "B", "area_percent_of_strongest": 5, "kinetic_energy_and_motion": "C 55%, H 29%"}, {"frequency_cm-1": 1134, "symmetry": "A", "area_percent_of_strongest": 46, "kinetic_energy_and_motion": "C 56%, H 28%"}, {"frequency_cm-1": 1174, "symmetry": "A", "area_percent_of_strongest": 2, "kinetic_energy_and_motion": "O 56%, S 42%; stretches S–O antisymmetrically"}, {"frequency_cm-1": 1178, "symmetry": "B", "area_percent_of_strongest": 10, "kinetic_energy_and_motion": "O 56%, S 41%; stretches S–O antisymmetrically"}, {"frequency_cm-1": 1188, "symmetry": "B", "area_percent_of_strongest": "<1", "kinetic_energy_and_motion": "H 83%; bends C₈H₆O₃N₃S groups"}, {"frequency_cm-1": 1188, "symmetry": "A", "area_percent_of_strongest": 3, "kinetic_energy_and_motion": "H 83%; bends C₈H₆O₃N₃S groups"}, {"frequency_cm-1": 1225, "symmetry": "A", "area_percent_of_strongest": 1, "kinetic_energy_and_motion": "H 62%, N 18%; bends C₈H₆O₃N₃S groups"}, {"frequency_cm-1": 1225, "symmetry": "B", "area_percent_of_strongest": 4, "kinetic_energy_and_motion": "H 66%, N 19%; bends C₈H₆O₃N₃S groups"}, {"frequency_cm-1": 1234, "symmetry": "B", "area_percent_of_strongest": 1, "kinetic_energy_and_motion": "O 38%, S 30%, H 18%; stretches S–O antisymmetrically"}, {"frequency_cm-1": 1235, "symmetry": "A", "area_percent_of_strongest": 5, "kinetic_energy_and_motion": "O 32%, S 25%, H 23%; stretches S–O antisymmetrically"}, {"frequency_cm-1": 1259, "symmetry": "B", "area_percent_of_strongest": "<1", "kinetic_energy_and_motion": "H 31%, C 29%, N 24%"}, {"frequency_cm-1": 1262, "symmetry": "A", "area_percent_of_strongest": 7, "kinetic_energy_and_motion": "H 30%, C 26%, N 20%"}, {"frequency_cm-1": 1309, "symmetry": "A", "area_percent_of_strongest": 1, "kinetic_energy_and_motion": "H 44%, C 34%, N 22%"}, {"frequency_cm-1": 1309, "symmetry": "B", "area_percent_of_strongest": 1, "kinetic_energy_and_motion": "H 46%, C 33%, N 20%; bends C₈H₆O₃N₃S groups"}, {"frequency_cm-1": 1327, "symmetry": "A", "area_percent_of_strongest": "<1", "kinetic_energy_and_motion": "H 38%, C 38%, N 24%"}, {"frequency_cm-1": 1328, "symmetry": "B", "area_percent_of_strongest": 2, "kinetic_energy_and_motion": "C 38%, H 36%, N 26%"}, {"frequency_cm-1": 1370, "symmetry": "A", "area_percent_of_strongest": 4, "kinetic_energy_and_motion": "C 93%; stretches C–C antisymmetrically"}, {"frequency_cm-1": 1370, "symmetry": "B", "area_percent_of_strongest": "<1", "kinetic_energy_and_motion": "C 94%; stretches C–C antisymmetrically"}, {"frequency_cm-1": 1397, "symmetry": "B", "area_percent_of_strongest": "<1", "kinetic_energy_and_motion": "N 60%, C 30%; stretches C–N"}, {"frequency_cm-1": 1398, "symmetry": "A", "area_percent_of_strongest": 100, "kinetic_energy_and_motion": "N 59%, C 31%; stretches C–N"}, {"frequency_cm-1": 1429, "symmetry": "B", "area_percent_of_strongest": "<1", "kinetic_energy_and_motion": "C 71%, H 26%; stretches C–C"}, {"frequency_cm-1": 1430, "symmetry": "A", "area_percent_of_strongest": "<1", "kinetic_energy_and_motion": "C 71%, H 26%; stretches C–C"}, {"frequency_cm-1": 1497, "symmetry": "B", "area_percent_of_strongest": 2, "kinetic_energy_and_motion": "C 45%, N 42%; stretches C–N"}, {"frequency_cm-1": 1497, "symmetry": "A", "area_percent_of_strongest": "<1", "kinetic_energy_and_motion": "C 45%, N 42%; stretches C–N"}, {"frequency_cm-1": 1518, "symmetry": "B", "area_percent_of_strongest": "<1", "kinetic_energy_and_motion": "C 62%, H 34%"}, {"frequency_cm-1": 1519, "symmetry": "A", "area_percent_of_strongest": 10, "kinetic_energy_and_motion": "C 62%, H 35%"}, {"frequency_cm-1": 1553, "symmetry": "B", "area_percent_of_strongest": "<1", "kinetic_energy_and_motion": "C 54%, N 28%, H 18%; stretches C–N antisymmetrically"}, {"frequency_cm-1": 1553, "symmetry": "A", "area_percent_of_strongest": 14, "kinetic_energy_and_motion": "C 54%, N 29%, H 17%; stretches C–N antisymmetrically"}, {"frequency_cm-1": 1616, "symmetry": "A", "area_percent_of_strongest": 9, "kinetic_energy_and_motion": "C 93%; stretches C–C"}, {"frequency_cm-1": 1616, "symmetry": "B", "area_percent_of_strongest": "<1", "kinetic_energy_and_motion": "C 93%; stretches C–C"}, {"frequency_cm-1": 1627, "symmetry": "B", "area_percent_of_strongest": "<1", "kinetic_energy_and_motion": "C 90%; stretches C–C"}, {"frequency_cm-1": 1627, "symmetry": "A", "area_percent_of_strongest": 49, "kinetic_energy_and_motion": "C 91%; stretches C–C"}, {"frequency_cm-1": 3185, "symmetry": "A", "area_percent_of_strongest": 10, "kinetic_energy_and_motion": "H 92%; stretches C–H"}, {"frequency_cm-1": 3185, "symmetry": "B", "area_percent_of_strongest": "<1", "kinetic_energy_and_motion": "H 92%; stretches C–H"}, {"frequency_cm-1": 3192, "symmetry": "A", "area_percent_of_strongest": 16, "kinetic_energy_and_motion": "H 92%; stretches C–H"}, {"frequency_cm-1": 3192, "symmetry": "B", "area_percent_of_strongest": 1, "kinetic_energy_and_motion": "H 92%; stretches C–H"}, {"frequency_cm-1": 3200, "symmetry": "B", "area_percent_of_strongest": 6, "kinetic_energy_and_motion": "H 91%; stretches C–H"}, {"frequency_cm-1": 3200, "symmetry": "A", "area_percent_of_strongest": 12, "kinetic_energy_and_motion": "H 91%; stretches C–H"}, {"frequency_cm-1": 3203, "symmetry": "A", "area_percent_of_strongest": 12, "kinetic_energy_and_motion": "H 91%; stretches C–H"}, {"frequency_cm-1": 3203, "symmetry": "B", "area_percent_of_strongest": 5, "kinetic_energy_and_motion": "H 91%; stretches C–H"}, {"frequency_cm-1": 3213, "symmetry": "B", "area_percent_of_strongest": 4, "kinetic_energy_and_motion": "H 91%; stretches C–H"}, {"frequency_cm-1": 3213, "symmetry": "A", "area_percent_of_strongest": 18, "kinetic_energy_and_motion": "H 92%; stretches C–H"}, {"frequency_cm-1": 3218, "symmetry": "A", "area_percent_of_strongest": 18, "kinetic_energy_and_motion": "H 90%; stretches C–H"}, {"frequency_cm-1": 3219, "symmetry": "B", "area_percent_of_strongest": 2, "kinetic_energy_and_motion": "H 90%; stretches C–H"}], "optical_modes_by_where_symmetry_allows_them": {"Raman and infrared": "68A + 67B"}, "mean_electronic_permittivity": 2.94}, "structure": {"cell": {"a": 6.55, "b": 7.757, "c": 10.353, "beta": 99.32}, "sites": [["Cd", "2a", 0.0141, 0.0004, 0.4935], ["C", "2a", 0.0299, 0.7918, 0.9763], ["C", "2a", 0.0219, 0.247, 0.903], ["C", "2a", 0.12, 0.2872, 0.1352], ["C", "2a", 0.2216, 0.1964, 0.8919], ["C", "2a", 0.3192, 0.2371, 0.1228], ["C", "2a", 0.3714, 0.1898, 0.0029], ["C", "2a", 0.3964, 0.6041, 0.7204], ["C", "2a", 0.4344, 0.8801, 0.7006], ["O", "2a", 0.1212, 0.6124, 0.3226], ["O", "2a", 0.1305, 0.926, 0.3008], ["O", "2a", 0.3654, 0.7471, 0.1996], ["N", "2a", 0.2447, 0.6598, 0.6324], ["N", "2a", 0.2676, 0.834, 0.6203], ["N", "2a", 0.4815, 0.2391, 0.2333], ["H", "2a", 0.0849, 0.3222, 0.2303], ["H", "2a", 0.1864, 0.8317, 0.97], ["H", "2a", 0.2605, 0.1658, 0.7968], ["H", "2a", 0.4281, 0.4719, 0.7501], ["H", "2a", 0.4983, 1.0087, 0.7141], ["H", "2a", 0.4717, 0.6528, 0.0049], ["S", "2a", 0.1647, 0.7585, 0.2416], ["Cl", "2a", 0.2594, 0.2591, 0.5162]], "relaxed_in": "r²SCAN+rVV10", "starting_structure": "a measured one from the Crystallography Open Database"}, "ground_state": {"method": "r²SCAN+rVV10", "program": "dft", "energy_above_hull_meV_per_atom": 251, "magnetic_order": "none"}, "notes_on_the_results": {"notes": ["The line at 59 cm⁻¹ is 79% as strong as the strongest, so the calculation's error could make them change places.", "In the vibration at 1398 cm⁻¹, with the largest move of an atom taken as 0.1 Å, the first-order changes of length include −0.11 to +0.15 Å for C–N (1.31 to 1.43 Å long, and changing most at 1.43), +0.03 Å for N–N (1.37 Å long), −0.05 to +0.02 Å for C–C (1.39 Å long) and +0.03 to +0.04 Å for Cd–N (2.32 to 2.33 Å long).", "For the three strongest lines, the sites with at least 15% of the kinetic energy are: N3 (35%) in the A line at 1398 cm⁻¹; none in the B line at 59 cm⁻¹; C8 (22%) in the B line at 135 cm⁻¹. An element's sites are numbered in the structure's order."]}, "run_times": {"this_property": ["r²SCAN+rVV10 finite-difference Γ-point phonons with their ground state (46 atoms, 24 k-points): 26 min on 16 vCPUs (Intel Xeon).", "r²SCAN DFPT permittivity and Born charges with their ground state (46 atoms, 24 k-points, further k-points of its own for the field's response): 65 s on 16 vCPUs (Intel Xeon).", "r²SCAN DFPT Raman tensors and χ⁽²⁾ with their ground state (46 atoms, 12 k-points, 48-point k-mesh for the density and further k-points of its own for the field's response): 3.2 min on 16 vCPUs (Intel Xeon).", "Together these used 8.1 vCPU-hours."]}}